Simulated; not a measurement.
{"formula": "YNiSb", "space_group": "F-43m", "property": "relaxed structure and ground state", "method": {"name": "HSEsol", "program": "dft", "in_general": "The crystal is relaxed with density functional theory in a plane-wave PAW code, using HSEsol, a hybrid of PBEsol with a quarter of exact exchange at short range, with spin. DFT starts from a learned potential's guess (PET-MAD or PET-OMat) where that lies near the starting structure, and from the starting structure too where the guess goes far. A few collinear magnetic orders are tried wherever a moment survives, and the relaxation keeps the starting symmetry unless such an order lowers it. All this is at 0 K, for perfectly ordered crystals, without zero-point energy, spin–orbit coupling, a Hubbard U or long-range dispersion forces. Here r²SCAN relaxes each crystal first and searches its magnetic orders. HSEsol then relaxes it again on a coarser k-mesh, and its energy is corrected to the usual mesh by the change that r²SCAN shows between the two. In HSE06, where we tested it, that leaves an error of about 2 meV per atom in an insulator, and up to 20 in a metal. Where both functionals give a crystal no moments and a gap of over 0.15 eV, and r²SCAN shows that the coarser mesh displaces its structure, that is corrected in the same way.", "caveats": ["Elemental Ni's magnetic order and energy are in doubt, since its d orbitals have several states. In our tests in HSE06, a ferromagnet of lower symmetry lay 0.05 eV per atom below the cubic one that was compared.", "HSEsol keeps HSE06's screening length, which HSE06's authors chose partly by its agreement with 13 solids' measured band gaps, and this crystal may have been among them."]}, "notes": ["Elemental Ni's magnetic order and energy are in doubt, since its d orbitals have several states. In our tests in HSE06, a ferromagnet of lower symmetry lay 0.05 eV per atom below the cubic one that was compared."], "values": {"volume_Å3_per_atom": 20.4, "density_g_per_cm3": 7.31, "formation_energy_eV_per_atom": -1.121, "band_gap_eV": 0.45, "least_direct_gap_eV": 1.57, "magnetic_order": "none"}, "structure": {"cell": {"a": 6.256}, "sites": [["Y", "4a", 0, 0, 0], ["Ni", "4c", 0.25, 0.25, 0.25], ["Sb", "4b", 0.5, 0.5, 0.5]], "relaxed_in": "HSEsol", "starting_structure": "a measured one from the Crystallography Open Database", "before_relaxation": {"space_group": "F-43m", "cell": {"a": 6.312}, "sites": [["Y", "4a", 0, 0, 0], ["Ni", "4c", 0.25, 0.25, 0.25], ["Sb", "4b", 0.5, 0.5, 0.5]]}}, "measured": ["Measured at an unlisted temperature: a = 6.312 Å (Proc. Rare Earth Res. Conf., 11th 2, 642, 1974; COD 1523479). The relaxed volume is 2.6% smaller."], "notes_on_the_results": {"notes": ["Relaxed YNiSb: space group F-43m, 3 atoms in the primitive cell, 20.40 Å³ per atom, 7.31 g/cm³", "Neighbours: Y has 4 Ni at 2.71 Å and 6 Sb at 3.13 Å. Ni has 4 Sb at 2.71 Å and 4 Y at 2.71 Å. Sb has 4 Ni at 2.71 Å and 6 Y at 3.13 Å.", "Formation energy: −1.121 eV per atom, from hcp Y (space group P6_3/mmc, ferromagnetic in the lowest state that our search found in HSEsol, unlike the real metal), ferromagnetic fcc Ni (space group Fm-3m) and rhombohedral Sb (space group R-3m).", "Magnetism: no moments. No lower state with moments came from a search in r²SCAN, or from a start with high spins in HSEsol.", "r²SCAN had relaxed the crystal to 21.14 Å³ per atom.", "Band gap (HSEsol): 0.45 eV, indirect, from Γ to X. The least direct gap is 1.57 eV, at a point near k = (0.17, 0.06, 0). On this structure r²SCAN's gap is 0.42 eV, and its least direct gap is 1.35 eV. Here k is in the reciprocal axes of the conventional cell."]}, "run_times": {"this_calculation": ["r²SCAN single point, 5 runs (3 atoms): from 2 s (5×5×5 k-mesh) to 5 s (864 k-points) on 4 vCPUs, summing to 18 s.", "r²SCAN relaxation (3 atoms, 7×7×7 k-mesh, 4 steps): 9 s on 4 vCPUs (Intel Xeon).", "HSEsol single point, 3 runs (3 atoms, 5×5×5 k-mesh): from 7 s to 14 s (spin-polarised) on 16 vCPUs (AMD EPYC), summing to 35 s.", "HSEsol relaxation (3 atoms, 5×5×5 k-mesh, 5 steps): 22 s on 16 vCPUs (AMD EPYC).", "r²SCAN single point with band energies, 3 runs (3 atoms, 7×7×7 k-mesh): from 2 s (bands at 11 k-points) to 4 s (bands at 15 k-points) on 4 vCPUs, summing to 10 s.", "HSEsol single point with band energies (3 atoms, 6×6×6 k-mesh, bands at 1 k-point): 28 s on 16 vCPUs (AMD EPYC).", "Together these used 25 vCPU-minutes."]}}